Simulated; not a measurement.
{"formula": "BaAg2SiO4", "space_group": "I222", "property": "elastic stiffness", "method": {"name": "r²SCAN, from the stresses under strains of about 1% with the atoms relaxed, at 0 K", "program": "dft", "known_error": "In our tests of r²SCAN on semiconductors and insulators without moments, the bulk modulus was typically 6% from the measured one (167 crystals), and the shear modulus 4%, mostly too high (57)."}, "notes": ["The constants are the independent ones, in Voigt's notation, with x along a and y in the plane of a and b.", "The first three moduli are a polycrystal's, as Hill's means of Reuss's and Voigt's bounds, and they give the sound speeds and the Debye temperature. The hydrostatic bulk modulus is a single crystal's, in the limit of zero pressure. The minimum conductivity is Cahill's estimate of what vibrations alone would carry in the same solid fully disordered, at high temperature, and isn't the crystal's.", "An elastically stable crystal can still have unstable vibrations.", "The remaining notes are on the crystal's structure and ground state.", "r²SCAN puts Cu's and Ag's filled d levels too high, so such a compound's gap is typically 0.8 to 1.5 eV too narrow, and can close."], "values": {"bulk_modulus_GPa": 91.6, "shear_modulus_GPa": 29.6, "young_modulus_GPa": 80.3, "poisson_ratio": 0.35, "elastically_stable": true, "elastic_constants_GPa": {"C11": 174, "C12": 69.9, "C13": 76.1, "C22": 124, "C23": 64.6, "C33": 121, "C44": 34.4, "C55": 34.2, "C66": 17.3}, "density_g_per_cm3": 6.28, "hydrostatic_bulk_modulus_GPa": 90.0, "bulk_modulus_bounds_GPa": [90.0, 93.2], "shear_modulus_bounds_GPa": [28.3, 31.0], "universal_anisotropy_index": 0.52, "bulk_over_shear_modulus": 3.09, "young_moduli_along_x_y_z_GPa": [116, 82.3, 75.2], "linear_compressibilities_along_x_y_z_per_TPa": [1.87, 4.6, 4.65], "longitudinal_sound_speed_km_per_s": 4.57, "transverse_sound_speed_km_per_s": 2.17, "mean_sound_speed_km_per_s": 2.44, "debye_temperature_K": 297, "minimum_lattice_thermal_conductivity_W_per_m_K": 0.83}, "structure": {"cell": {"a": 5.806, "b": 5.865, "c": 6.916}, "sites": [["Ag", "4i", 0, 0, 0.2753], ["Ba", "2b", 0.5, 0, 0], ["Si", "2d", 0, 0.5, 0], ["O", "8k", 0.163, 0.3361, 0.8636]], "relaxed_in": "r²SCAN", "starting_structure": "a calculated one from the Open Quantum Materials Database"}, "ground_state": {"method": "r²SCAN", "program": "dft", "energy_above_hull_meV_per_atom": 65, "magnetic_order": "none"}, "run_times": {"this_property": ["r²SCAN relaxation in a fixed cell for the elastic constants, 6 runs (8 atoms, 192 k-points): from 12 s to 18 s (both of those: 5 steps) on 16 vCPUs, summing to 81 s.", "r²SCAN relaxation in a fixed cell for the elastic constants (8 atoms, 192 k-points, 1 step): 12 s on 4 vCPUs (AMD EPYC).", "Together these used 22 vCPU-minutes."]}}